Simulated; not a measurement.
{"formula": "RbPaTe3", "space_group": "P6_3/mmc", "property": "refractive index and optical absorption", "method": {"name": "r²SCAN with spin–orbit coupling, by independent particles, with the shift that would give HSE06's gap without the coupling, and without excitons, local fields or phonons", "program": "dft", "known_error": "In our tests it missed 15 measured gaps of compounds of Tl, Pb or Bi by 0.4 eV on average, mostly too low, and eight refractive indices were 4% too high."}, "notes": ["Each transition is smeared by 0.1 eV, which limits how well an onset is placed.", "r²SCAN misplaces the f levels of Pa, so the transitions from or to them are unreliable.", "The remaining notes are on the crystal's structure and ground state.", "Few compounds of Pa have been made, so a missing competing phase is likelier than usual.", "The ground state's two gaps alone don't show whether spin–orbit coupling has inverted the bands."], "caution": "The crystal's structure or ground state is in some doubt; see the notes after the results.", "structure": {"cell": {"a": 7.973, "c": 7.452}, "sites": [["Rb", "2c", "1/3", "2/3", 0.25], ["Pa", "2a", 0, 0, 0], ["Te", "6h", 0.8291, 0.6582, 0.25]], "relaxed_in": "r²SCAN+rVV10", "starting_structure": "a calculated one, made by putting other elements into a structure from the Materials Project or the Crystallography Open Database and relaxing it with the learned potential PET-OMat"}, "values": {"refractive_index_at_long_wavelengths": 3.16, "electronic_permittivity": 9.98, "refractive_index_at_589_nm": 2.66, "refractive_index_at_589_nm_by_polarisation": {"across c": 2.66, "along c": 2.76}, "birefringence_at_long_wavelengths": 0.408, "birefringence_at_589_nm": 0.098, "abbe_number": null, "onset_of_direct_absorption_at_1_per_μm_eV": 0.55, "onset_above_band_gap_eV": 0.35, "onset_of_direct_absorption_at_10_per_μm_eV": 1.37, "direct_absorption_at_589_nm_per_μm": 24, "efficiency_of_an_ideal_solar_cell_0.5_μm_thick_by_direct_absorption_percent": 1.3}, "ground_state": {"method": "r²SCAN+rVV10", "program": "dft", "energy_above_hull_meV_per_atom": 56, "magnetic_order": "none"}, "notes_on_the_results": {"notes": ["Every transition is moved up by 0.03 eV, which without the coupling would make the least direct gap 0.15 eV, as in HSE06. The coupling widens r²SCAN's least direct gap by 0.06 eV, to 0.18 eV, which the shift makes 0.21 eV. It widens r²SCAN's band gap by 0.05 eV, and the same change turns the 0.15 eV in HSE06 into 0.20 eV.", "Direct absorption that is under 1 per μm, but can still matter in a thick piece, begins at the least direct gap of 0.21 eV.", "Some polarisation reaches 1 per μm at 0.51 eV, and at 0.62 eV all of them do, a spread of 0.12 eV. By axis, it is first reached at 0.62 eV across c and 0.51 eV along c.", "Up to 7 eV, the mean ε₂, smoothed by 0.1 eV, has peaks of 7.2 at 1.9 eV and 6.0 at 3.6 eV.", "Light of 589 nm lies above the direct gap, so the index there is the real part of a complex one, which we haven't tested and which can change fast with the wavelength. The mean index doesn't rise from 656 nm to 486, where it is 3.03 and 2.35, so it has no Abbe number.", "Sunlight (AM1.5G) offers 69.0 mA/cm² above the band gap of 0.20 eV, of which a film 500 nm thick on a mirror, with no reflection at its front, absorbs 63.7. With only the radiative loss of a perfect absorber with that gap, a film's efficiency would be 1.3%.", "Without the coupling, by the same functional and shift, absorption would reach 1 per μm at 0.64 eV, which is 0.49 eV above its band gap of 0.15 eV; at 589 nm the absorption would be 37 per μm and the index 2.59; a film's efficiency would be 0.5%.", "The remaining notes are on the crystal's structure and ground state.", "The crystal's relaxation began in space group P6_3mc with 10 atoms in the primitive cell, and ended within 0.03 Å of the higher symmetry of space group P6_3/mmc.", "In r²SCAN+rVV10, a gap as narrow as this crystal's is often half the real one, or less."]}, "run_times": {"this_property": ["r²SCAN single point, 2 runs (10 atoms): 15 s (3×3×3 k-mesh) and 30 s (5×5×5 k-mesh) on 4 vCPUs (Intel Xeon).", "r²SCAN single point with band energies (10 atoms, 80 k-points, bands at 56 k-points): 21 s on 16 vCPUs (Intel Xeon).", "r²SCAN single point with band energies (10 atoms, 80 k-points, bands at 4 k-points): 24 s on 4 vCPUs (Intel Xeon).", "HSE06 single point with band energies, 3 runs (10 atoms, 4×4×4 k-mesh): from 2.1 min (bands at 2 k-points) to 5.1 min (bands at 3 k-points) on 16 vCPUs (Intel Xeon), summing to 11 min.", "HSE06 single point (10 atoms, 4×4×4 k-mesh): 2.0 min on 16 vCPUs (Intel Xeon).", "r²SCAN+SOC single point with band energies (10 atoms, 4×4×4 k-mesh, with a search for the band edges over many further k-points): 41 s on 16 vCPUs (Intel Xeon).", "r²SCAN+SOC ground state and band symmetries (10 atoms, 4×4×4 k-mesh): 2.3 min on 16 vCPUs (Intel Xeon).", "r²SCAN+SOC single point with independent-particle optics (10 atoms, 150 k-points, 4,050-point k-mesh for the optics, 186 empty bands): 66 min on 32 vCPUs (Intel Xeon).", "r²SCAN single point with independent-particle optics (10 atoms, 150 k-points, 4,050-point k-mesh for the optics, 163 bands): 3.0 min on 16 vCPUs (Intel Xeon).", "r²SCAN single point with independent-particle optics (10 atoms, 5×5×5 k-mesh, 163 bands, k·p interpolation between the k-points): 2.5 min on 4 vCPUs (Intel Xeon).", "Together these used 41 vCPU-hours."]}}